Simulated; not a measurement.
{"formula": "YMnInSe3", "space_group": "P2_1/m", "property": "orbital make-up of the electronic states", "method": {"name": "r²SCAN+rVV10, with Löwdin's projections of the states", "program": "our DFT code", "known_error": "In our tests on 61 crystals, our DFT code and VASP agreed within 0.05 eV on a centre and 1 point on a share nine times in ten, but another choice of orbitals often changes a share by 10 to 60% of itself, and typically moves a centre by 0.1 eV, or by 0.3 for an early metal's d and 0.7 for a metal's p."}, "notes": ["Our DFT code projects the states on free atoms' orbitals, made orthogonal by Löwdin's method, and our own script averages over energy, so counts and shares are approximate.", "A shell's centre is the mean energy of the middle 80% of its filled states, over all its element's atoms, and its marks are the means around their 10% and 90% points. Its count includes its share of the bonds, so a formally empty shell has one too.", "Energies are from the valence-band top, and states are counted down to −12 eV, or −17 for Y 4d, In 5s, In 5p and Se 4p. A shell may have gaps between its marks, so its centre is a mean and needn't be a level. Weight in a distant band can pull a mark far out, and the centre too.", "The shares of the highest filled and the lowest empty state are means over any states that are degenerate with them. Those within 0.3 eV can differ, since a flatter band nearby can outweigh that state.", "The rest of the states lies in shells that aren't named, such as most elements' outer s, or in no orbital, as between the atoms. Most metals' empty p shells aren't projected on, so their neighbours' counts and shares take in part of that weight.", "The d shell of Y is wide enough to take in part of the neighbours' states, so its weight in the filled states can be too high.", "These states are calculated without spin–orbit coupling, which would split In 5p and Se 4p.", "The remaining notes are on the crystal's structure and ground state.", "Without a U, the gap in r²SCAN+rVV10 of a compound with moments on an open d shell can be several times too narrow.", "r²SCAN+rVV10 can choose the wrong magnetic order, or give one to a crystal that really has none."], "values": {"filled_shells": {"Y 4d": {"electrons_per_atom": 1.8, "centre_eV": null, "lower_mark_eV": null, "upper_mark_eV": -1.3}, "Mn 3d": {"electrons_per_atom": 5.4, "centre_eV": -3.13, "lower_mark_eV": -4.4, "upper_mark_eV": -1.3}, "In 5s": {"electrons_per_atom": 1.9, "centre_eV": -3.15, "lower_mark_eV": -5.2, "upper_mark_eV": -0.7}, "In 5p": {"electrons_per_atom": 1.0, "centre_eV": null, "lower_mark_eV": null, "upper_mark_eV": -1.4}, "Se 4p": {"electrons_per_atom": 4.7, "centre_eV": -2.71, "lower_mark_eV": -4.6, "upper_mark_eV": -1.1}}, "shares_within_0.3_eV_of_the_valence_band_top_percent": {"Se 4p": 58, "In 5s": 22, "Mn 3d": 10, "In 5p": 3, "Y 4d": 3, "the rest": 3}, "shares_within_0.3_eV_of_the_conduction_band_bottom_percent": {"Y 4d": 38, "Mn 3d": 33, "In 5p": 15, "Se 4p": 6, "the rest": 8}, "shares_of_the_highest_filled_state_percent": {"Se 4p": 56, "In 5s": 28, "In 5p": 7, "Mn 3d": 5, "Y 4d": 1, "the rest": 3}, "shares_of_the_lowest_empty_state_percent": {"Y 4d": 44, "Mn 3d": 28, "In 5p": 15, "Se 4p": 6, "the rest": 6}}, "structure": {"cell": {"a": 7.927, "b": 4.084, "c": 10.723, "beta": 107.77}, "sites": [["Y", "2e", 0.1992, 0.25, 0.1351], ["Mn", "2e", 0.5565, 0.25, 0.6052], ["In", "2e", 0.7919, 0.25, 0.2956], ["Se", "2e", 0.0561, 0.25, 0.8615], ["Se", "2e", 0.2684, 0.25, 0.425], ["Se", "2e", 0.5427, 0.25, 0.8348]], "relaxed_in": "r²SCAN+rVV10", "starting_structure": "a calculated one from the Open Quantum Materials Database"}, "ground_state": {"method": "r²SCAN+rVV10", "program": "our DFT code", "energy_above_hull_meV_per_atom": 70, "magnetic_order": "antiferromagnetic"}, "notes_on_the_results": {"notes": ["Part of Y 4d lies far down, among the s bands, which pull its lower mark down to −11.2 eV, and can pull its centre too, which comes out at −3.49 eV, so neither is given as a value.", "Part of In 5p lies far down, among the s bands, which pull its lower mark down to −12.7 eV, and can pull its centre too, which comes out at −4.34 eV, so neither is given as a value."]}, "run_times": {"this_property": ["Our DFT code, r²SCAN+rVV10 single point with density of states (12 atoms, 72 k-points, 672-point k-mesh for the density of states, spin-polarised): 2.7 min on 16 vCPUs (AMD EPYC)."]}}